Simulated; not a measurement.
{"formula": "AgV2O6H", "space_group": "C2/c", "property": "orbital make-up of the electronic states", "method": {"name": "r²SCAN, with Löwdin's projections of the states", "program": "our DFT code", "known_error": "In our tests on 61 crystals, our DFT code and VASP agreed within 0.05 eV on a centre and 1 point on a share nine times in ten, but another choice of orbitals often changes a share by 10 to 60% of itself, and typically moves a centre by 0.1 eV, or by 0.3 for an early metal's d and 0.7 for a metal's p."}, "notes": ["Our DFT code projects the states on free atoms' orbitals, made orthogonal by Löwdin's method, and our own script averages over energy, so counts and shares are approximate.", "A shell's centre is the mean energy of the middle 80% of its filled states, over all its element's atoms, and its marks are the means around their 10% and 90% points. Its count includes its share of the bonds, so a formally empty shell has one too.", "What a shell has below the lowest energy that is counted, as in the 2s bands of N, O and F, is left out, so its count can be short.", "Energies are from the valence-band top, and states are counted down to −12 eV. A shell may have gaps between its marks, so its centre is a mean and needn't be a level. Weight in a distant band can pull a mark far out, and the centre too.", "The shares of the highest filled and the lowest empty state are means over any states that are degenerate with them. Those within 0.3 eV can differ, since a flatter band nearby can outweigh that state.", "The rest of the states lies in shells that aren't named, such as most elements' outer s, or in no orbital, as between the atoms. Most metals' empty p shells aren't projected on, so their neighbours' counts and shares take in part of that weight.", "The remaining notes are on the crystal's structure and ground state.", "r²SCAN puts Cu's and Ag's filled d levels too high, so such a compound's gap is typically 0.8 to 1.5 eV too narrow, and can close."], "structure": {"cell": {"a": 10.744, "b": 9.647, "c": 5.763, "beta": 106.9}, "sites": [["Ag", "4e", 0, 0.1528, 0.25], ["V", "8f", 0.2402, 0.4092, 0.2247], ["O", "8f", 0.0936, 0.101, 0.6794], ["O", "8f", 0.1754, 0.2558, 0.1905], ["O", "8f", 0.1878, 0.502, 0.9488], ["H", "4e", 0, 0.8864, 0.25]], "relaxed_in": "r²SCAN", "starting_structure": "a calculated one from the Alexandria database"}, "values": {"filled_shells": {"Ag 4d": {"electrons_per_atom": 9.8, "centre_eV": -1.39, "lower_mark_eV": -3.6, "upper_mark_eV": -0.3}, "V 3d": {"electrons_per_atom": 2.9, "centre_eV": -4.28, "lower_mark_eV": -5.5, "upper_mark_eV": -2.0}, "O 2p": {"electrons_per_atom": 4.8, "centre_eV": -3.43, "lower_mark_eV": -5.5, "upper_mark_eV": -1.5}, "H 1s": {"electrons_per_atom": 0.3, "centre_eV": -7.45, "lower_mark_eV": -7.5, "upper_mark_eV": -7.2}}, "shares_within_0.3_eV_of_the_valence_band_top_percent": {"Ag 4d": 60, "O 2p": 31, "V 3d": 6, "the rest": 2}, "shares_within_0.3_eV_of_the_conduction_band_bottom_percent": {"V 3d": 74, "O 2p": 19, "Ag 4d": 1, "the rest": 5}, "shares_of_the_highest_filled_state_percent": {"Ag 4d": 58, "O 2p": 35, "V 3d": 4, "the rest": 2}, "shares_of_the_lowest_empty_state_percent": {"V 3d": 75, "O 2p": 18, "Ag 4d": 1, "the rest": 6}}, "ground_state": {"method": "r²SCAN", "program": "our DFT code", "energy_above_hull_meV_per_atom": 56, "magnetic_order": "none"}, "run_times": {"this_property": ["Our DFT code, r²SCAN single point with density of states (20 atoms, 80 k-points, 640-point k-mesh for the density of states): 28 s on 16 vCPUs (AMD EPYC)."]}}